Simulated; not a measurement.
{"formula": "Cu2MgSiS4", "space_group": "Pmn2_1", "property": "point defect", "of": {"defect": "P on Si's site"}, "method": {"name": "HSE06 supercell at one k-point, with the atoms held where r²SCAN left them after a search in PBEsol, and corrected for its size", "program": "VASP 6.6.1, with our DFT code for the band gap and the permittivities, and pydefect 0.10.1 for the correction", "known_error": "Twenty donors' levels were 0.13 eV from measured ones on average, but the eight deeper than 0.1 eV were 0.3 off and the worst 1.2."}, "notes": ["Charges from +1 to −3 were calculated, in a supercell of 64 atoms whose images lie 11.7 Å apart. There, at one mean-value k-point, away from Γ, VASP relaxed 16 defect structures with PBEsol, and then, with r²SCAN, the best at each charge that the defect held. A relaxation stops, often at its first step in the second functional, once it is predicted to gain under 4 meV more in the first or 8 meV in the second, and that gain is counted. One that runs out of steps may have up to 50 meV left. The size correction (after Kumagai and Oba) uses a static permittivity of 7.8 to 8.3 by axis.", "Only the nearest neighbours are listed, so longer bonds may be left out.", "The remaining notes are on the crystal's structure and ground state.", "r²SCAN puts Cu's and Ag's filled d levels too high, so such a compound's gap is typically 0.6 to 1.1 eV too narrow, and can close."], "caution": "Some of these results are doubtful; see the notes after them.", "values": {"host_band_gap_eV": 3.06, "stable_charges": [1, -1], "further_charges_may_be_stable": true, "transition_levels": [{"charges": "+1/-1", "above_valence_band_eV": 1.71, "below_conduction_band_eV": 1.36}]}, "structure": {"cell": {"a": 7.543, "b": 6.406, "c": 6.17}, "sites": [["Cu", "4b", 0.2479, 0.1766, 0], ["Mg", "2a", 0, 0.3439, 0.4897], ["Si", "2a", 0, 0.678, 0.9919], ["S", "2a", 0, 0.3587, 0.889], ["S", "2a", 0, 0.6953, 0.3389], ["S", "4b", 0.2284, 0.8379, 0.8691]], "relaxed_in": "r²SCAN", "starting_structure": "a measured one from the Crystallography Open Database"}, "ground_state": {"method": "r²SCAN", "program": "our DFT code", "energy_above_hull_meV_per_atom": 2, "magnetic_order": "none"}, "notes_on_the_results": {"notes": ["VASP then ran HSE06 on five of the defect's structures and on the perfect cell, with the atoms held. Those are the states that were stable in r²SCAN or might become so, and the hybrid hasn't tested any other charge. The valence-band top is the perfect cell's highest level, moved by r²SCAN's step from its k-point to the true top, and the gap of 3.1 eV is HSE06's by our DFT code.", "As the Fermi level rises through the gap, the defect's charge goes from +1 to −1. (+1/−1) lies 1.71 eV above the valence-band top and 1.36 eV below the conduction-band bottom. It takes more than one electron at once, but there the charge 0 lies 0.10 eV higher, so near that a negative U isn't shown.", "Counting from the valence-band top, the study from r²SCAN's energies, in the same gap, has (+1/0) at 1.70 eV; (0/−1) at 1.74 eV; (−1/−2) at 2.98 eV.", "At a charge of +1, it has 4 S at 2.10 Å, where Si had 4 S at 2.14 Å. At a charge of −1, it has 3 S at 2.13 to 2.17 Å, where Si had 4 S at 2.14 Å (of which 1 S is now 3.65 Å away), and lies 1.4 Å off the site, and one Mg atom has moved 1.1 Å towards the defect's site.", "HSE06 often makes so wide a gap too narrow, by a few tenths of an eV or, in the widest, by over 2 eV, so levels may lie further from one edge or both than is given, and one just inside the true gap may be missed."]}, "run_times": {"this_property": ["Our DFT code, r²SCAN single point (16 atoms, 36 k-points): 9 s on 4 vCPUs (AMD EPYC).", "Our DFT code, HSE06 single point with band energies (16 atoms, 36 k-points, bands at 3 k-points): 84 s on 16 vCPUs (AMD EPYC).", "Our DFT code, r²SCAN single point with band energies (16 atoms, 64 k-points, bands at 4 k-points): 11 s on 4 vCPUs (AMD EPYC).", "Our DFT code, r²SCAN DFPT Γ-point phonons, permittivity and Born charges with their ground state (16 atoms, 54 k-points, further k-points of its own for the field's response): 63 s on 16 vCPUs (AMD EPYC).", "pydefect, finite-size charge corrections, 21 runs: 2 to 3 s each on 4 vCPUs, summing to 48 s.", "Its runs, timed or not, include those on the perfect crystal, and the semilocal search for the defect's structures."]}}